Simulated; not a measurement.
{"formula": "CeBrCl3", "space_group": "C2/m", "property": "refractive index and optical absorption", "method": {"name": "r²SCAN+rVV10 by independent particles, moved to HSE06's gap, without excitons, local fields, phonons or spin–orbit coupling", "program": "dft", "known_error": "In our tests on 54 crystals with direct gaps over 1.2 eV, it missed the refractive index measured below the gap by 3% on average, while Abbe numbers were about a quarter too high, and absorption near the edge was often only half the measured."}, "notes": ["The onsets share the error of HSE06's gap. In our three tests on gaps that end in an empty f level, HSE06 without spin–orbit coupling lay 0 to 1.1 eV above the measured optical gap."], "caution": "Some of these results are doubtful; see the notes after them.", "structure": {"cell": {"a": 11.384, "b": 8.323, "c": 7.538, "beta": 131.14}, "sites": [["Ce", "4i", 0.2417, 0, 0.1123], ["Br", "4i", 0.4415, 0, 0.6565], ["Cl", "4i", 0.0634, 0, 0.259], ["Cl", "8j", 0.2342, 0.19, 0.7853]], "relaxed_in": "r²SCAN+rVV10", "starting_structure": "a calculated one from the Alexandria database"}, "values": {"refractive_index_at_long_wavelengths": 2.35, "electronic_permittivity": 5.5, "refractive_index_at_589_nm": 3.17, "refractive_index_at_589_nm_by_polarisation": {"along b": 2.89, "at 16° from c": 3.1, "at 57° from a": 3.5}, "birefringence_at_long_wavelengths": 0.227, "birefringence_at_589_nm": 0.609, "abbe_number": null, "onset_of_direct_absorption_at_1_per_μm_eV": 1.9, "onset_above_band_gap_eV": 0.16, "onset_of_direct_absorption_at_10_per_μm_eV": 2.11, "direct_absorption_at_589_nm_per_μm": 9.7, "efficiency_of_an_ideal_solar_cell_0.5_μm_thick_by_direct_absorption_percent": 22.8}, "ground_state": {"method": "r²SCAN+rVV10", "program": "dft", "energy_above_hull_meV_per_atom": 49, "magnetic_order": "none"}, "notes_on_the_results": {"notes": ["Every transition is moved up by 0.95 eV, which makes the least direct gap 1.79 eV, as in HSE06. The band gap in HSE06 is 1.73 eV, and without phonons nothing is absorbed between the two.", "The transition across r²SCAN+rVV10's least direct gap, at Γ, is forbidden or nearly so: its Kane energy 2|p|²/m is under 0.01 eV. No transition at that point up to 3.0 eV higher has a mean Kane energy of 1 eV.", "Some polarisation reaches 1 per μm at 1.88 eV, and at 1.99 eV all of them do, a spread of 0.10 eV. The first polarisation lies along b and the last at 6° from c, 90° apart.", "Up to 9 eV, the mean ε₂, smoothed by 0.1 eV, has peaks of 6.1 at 2.8 eV and 4.3 at 7.9 eV.", "Light of 589 nm lies above the direct gap, so the index there is the real part of a complex one, which we haven't tested and which can change fast with the wavelength. The mean index doesn't rise from 656 nm to 486, where it is 2.92 and 2.61, so it has no Abbe number.", "Sunlight (AM1.5G) offers 21.6 mA/cm² above the band gap of 1.73 eV, of which a film 500 nm thick on a mirror, with no reflection at its front, absorbs 17.3 by direct transitions. With only the radiative loss of a perfect absorber with that gap, a film's efficiency would be 22.8%. That is as uncertain as the absorption near the edge.", "The shift exceeds the gap that it corrects, so the strength of the absorption near the edge is uncertain. r²SCAN+rVV10 misplaces the f levels of Ce, so the transitions from or to them are unreliable.", "Spin–orbit coupling, which is left out, narrows the least direct gap by 0.19 eV, and may move the onsets by as much. The absorption at 589 nm could then be much stronger.", "The remaining notes are on the crystal's structure and ground state.", "At its size, the gap in r²SCAN+rVV10 is typically 20 to 40% too narrow, by our tests, and can be under half the real one."]}, "run_times": {"this_property": ["HSE06 single point with band energies (10 atoms, 60 k-points, bands at 4 k-points): 3.6 min on 16 vCPUs (Intel Xeon).", "r²SCAN+rVV10 single point with independent-particle optics (10 atoms, 5×5×5 k-mesh, 113 bands, k·p interpolation between the k-points): 87 s on 4 vCPUs (Intel Xeon).", "r²SCAN+rVV10 single point with independent-particle optics (10 atoms, 5×5×5 k-mesh, 1 k-point for the optics, 40 empty bands): 60 s on 4 vCPUs (Intel Xeon).", "Together these used 68 vCPU-minutes."]}}